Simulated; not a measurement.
{"formula": "Hf3Fe4As4", "space_group": "Pm", "property": "band gap", "method": {"name": "HSE06, without phonons or spin–orbit coupling", "program": "dft", "known_error": "In our tests HSE06 closed several narrow gaps, of up to 0.3 eV, and an optical one of 0.75 eV. A zero can also be false where the real crystal has a lower symmetry."}, "notes": ["The run keeps the crystal's symmetry, so it could miss a gap that needs orbitals or charges to order.", "The remaining notes are on the crystal's structure and ground state.", "r²SCAN puts the magnetic metals Cr, Fe and Co too low in energy beside many of their compounds, so one that has been made can seem unstable, most of all where that element is among its competing phases.", "r²SCAN can give a metal moments that are too large, or that the real one lacks, and can choose the wrong order."], "structure": {"cell": {"a": 6.488, "b": 3.683, "c": 7.586, "beta": 89.62}, "sites": [["Hf", "1a", 0, 0, 0], ["Hf", "1a", 0.4916, 0, 0.8425], ["Hf", "1b", 0.5882, 0.5, 0.4961], ["Fe", "1a", 0.4415, 0, 0.229], ["Fe", "1a", 0.9173, 0, 0.6184], ["Fe", "1b", 0.1797, 0.5, 0.7218], ["Fe", "1b", 0.6716, 0.5, 0.1248], ["As", "1a", 0.2787, 0, 0.5209], ["As", "1a", 0.8203, 0, 0.3094], ["As", "1b", 0.2921, 0.5, 0.0542], ["As", "1b", 0.7972, 0.5, 0.81]], "relaxed_in": "r²SCAN", "starting_structure": "a calculated one from the Open Quantum Materials Database"}, "values": {"band_gap_eV": 0.0}, "ground_state": {"method": "r²SCAN", "program": "dft", "energy_above_hull_meV_per_atom": 73, "band_gap_eV": 0.0, "band_gap_with_spin_orbit_eV": 0.0, "magnetic_order": "antiferromagnetic"}, "notes_on_the_results": {"notes": ["The valence and conduction bands overlap, by at least 0.21 eV."]}, "run_times": {"this_property": ["HSE06 single point with band energies (22 atoms, 70 k-points, bands at 16 k-points, spin-polarised): 8.0 min on 32 vCPUs (Intel Xeon).", "HSE06 single point (22 atoms, 70 k-points, spin-polarised): 6.3 min on 32 vCPUs (Intel Xeon).", "Together these used 7.6 vCPU-hours."]}}